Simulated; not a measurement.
{"formula": "CaLa2Pd4Al3", "space_group": "P-4m2", "property": "orbital make-up of the electronic states", "method": {"name": "r²SCAN, with Löwdin's projections of the states", "program": "our DFT code", "known_error": "In our tests on 61 crystals, our DFT code and VASP agreed within 0.05 eV on a centre and 1 point on a share nine times in ten, but another choice of orbitals often changes a share by 10 to 60% of itself, and typically moves a centre by 0.1 eV, or by 0.3 for an early metal's d and 0.7 for a metal's p."}, "notes": ["Our DFT code projects the states on free atoms' orbitals, made orthogonal by Löwdin's method, and our own script averages over energy, so counts and shares are approximate.", "A shell's centre is the mean energy of the middle 80% of its filled states, over all its element's atoms, and its marks are the means around their 10% and 90% points. Its count includes its share of the bonds, so a formally empty shell has one too.", "Energies are from the Fermi level, and states are counted down to −12 eV, or −17 for La 5d and Al 3p. A shell may have gaps between its marks, so its centre is a mean and needn't be a level. Weight in a distant band can pull a mark far out, and the centre too.", "Densities of states are of both spins, and are converged to about 5%, except beside narrow peaks and in dips. Those at the Fermi level are averaged over about 0.1 eV, so beside a steep edge they take in its tail.", "The rest of the states lies in shells that aren't named, such as most elements' outer s, or in no orbital, as between the atoms. Most metals' empty p shells aren't projected on, so their neighbours' counts and shares take in part of that weight.", "The empty d shell of Ca is projected on for the shares, and not for the counts.", "The d shells of Ca and La are wide enough to take in part of the neighbours' states, so their weight in the filled states and at the Fermi level can be too high.", "The f shell of La is empty in the free atom, so its count is mixed in from other states, and its weight in the filled states and at the Fermi level depends much on the projection."], "values": {"filled_shells": {"La 5d": {"electrons_per_atom": 2.0, "centre_eV": -2.2, "lower_mark_eV": -5.4, "upper_mark_eV": -0.2}, "La 4f": {"electrons_per_atom": 0.1, "centre_eV": -1.93, "lower_mark_eV": -4.3, "upper_mark_eV": -0.2}, "Pd 4d": {"electrons_per_atom": 9.4, "centre_eV": -3.47, "lower_mark_eV": -4.5, "upper_mark_eV": -2.6}, "Al 3p": {"electrons_per_atom": 2.2, "centre_eV": -2.32, "lower_mark_eV": -4.6, "upper_mark_eV": -0.3}}, "states_at_the_fermi_level_per_eV_per_atom": 0.73, "mean_states_per_eV_per_atom_in_ranges_from_the_fermi_level": {"−1.5 to 0 eV": 0.49, "−0.3 to 0 eV": 0.68, "0 to 0.3 eV": 0.7, "0 to 1.5 eV": 0.67}, "shares_at_the_fermi_level_percent": {"Al 3p": 35, "La 5d": 31, "Pd 4d": 12, "Ca 3d": 7, "La 4f": 3, "the rest": 12}, "states_at_the_fermi_level_per_eV_per_atom_of_its_element": {"Ca 3d": 0.54, "La 5d": 1.12, "La 4f": 0.098, "Pd 4d": 0.22, "Al 3p": 0.86}}, "structure": {"cell": {"a": 4.445, "c": 10.766}, "sites": [["Ca", "1a", 0, 0, 0], ["La", "2g", 0, 0.5, 0.2709], ["Pd", "1c", 0.5, 0.5, 0.5], ["Pd", "1d", 0, 0, 0.5], ["Pd", "2g", 0, 0.5, 0.8462], ["Al", "1b", 0.5, 0.5, 0], ["Al", "2g", 0, 0.5, 0.6117]], "relaxed_in": "r²SCAN", "starting_structure": "a calculated one from the Alexandria database"}, "ground_state": {"method": "r²SCAN", "program": "our DFT code", "energy_above_hull_meV_per_atom": 77, "magnetic_order": "none"}, "notes_on_the_results": {"notes": ["Within 1.5 eV of the Fermi level the density of states, per eV and atom and averaged over about 0.1 eV, is highest (0.85) at +0.60 eV. Within 1.5 eV of the Fermi level it is lowest (0.21) at −1.00 eV."]}, "run_times": {"this_property": ["Our DFT code, r²SCAN single point with density of states, 2 runs (10 atoms, 256 k-points, 1,350-point k-mesh for the density of states): 23 to 26 s each on 16 vCPUs (AMD EPYC).", "Of these, the runs added for the analysis of the shells (methods run: r²SCAN) used 6.9 vCPU-minutes.", "Of these, the runs added for the analysis of the Fermi level (methods run: r²SCAN) used 6.1 vCPU-minutes.", "A calculation may also rest on runs that weren't added for it."]}}